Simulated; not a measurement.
{"formula": "Cs2PuBr6", "space_group": "Fm-3m", "property": "Bader charges", "method": {"name": "r²SCAN+U (U = 1 eV on Pu), with Bader's analysis of the density", "program": "our DFT code", "known_error": "In our tests on over 100 crystals, our DFT code's and VASP's mean charges of an element differed by 0.01 e in the median, and by about 0.3 e at most, in perchlorates, where our DFT code's match a calculation with all the electrons."}, "notes": ["A Bader charge is not an oxidation state: in a salt it's usually smaller, and in an alloy it also counts how the atoms share the space.", "Our own script averages the atoms' charges, and gives any maximum of the density on a bond between two like atoms of a non-metal or metalloid to those atoms.", "The values leave out spin–orbit coupling.", "The remaining notes are on the crystal's structure and ground state.", "An order of f orbitals can distort a crystal far more here than it really does.", "r²SCAN+U can choose the wrong magnetic order, or give one to a crystal that really has none."], "caution": "The crystal's structure or ground state is in some doubt; see the notes after the results.", "structure": {"cell": {"a": 11.175}, "sites": [["Cs", "8c", 0.25, 0.25, 0.25], ["Pu", "4a", 0, 0, 0], ["Br", "24e", 0.2471, 0, 0]], "relaxed_in": "r²SCAN+U (U = 1 eV on Pu)", "starting_structure": "a calculated one from the Alexandria database"}, "values": {"mean_charges_e": {"Cs": 0.88, "Pu": 2.09, "Br": -0.64}, "mean_basin_volumes_Å3": {"Cs": 40.6, "Pu": 18.9, "Br": 41.1}}, "ground_state": {"method": "r²SCAN+U", "program": "our DFT code", "energy_above_hull_meV_per_atom": 0, "magnetic_order": "antiferromagnetic"}, "notes_on_the_results": {"notes": ["The remaining notes are on the crystal's structure and ground state.", "The ground state's moments on plutonium are the spins alone, without the orbital moments that spin–orbit coupling brings. The real moments on plutonium, and their order, may be quite different, or they may vanish.", "The spins lie 7.9 Å or more apart and hardly couple, so they would be paramagnetic at all but the lowest temperatures.", "An order of the f orbitals strains the crystal by up to 1.1% and shifts atoms by up to 0.02 Å, which is averaged out in the structure that is given."]}, "run_times": {"this_property": ["Our DFT code, r²SCAN+U single point with Bader charges (18 atoms, 64 k-points, spin-polarised): 19 s on 16 vCPUs (AMD EPYC)."]}}